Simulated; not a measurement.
{"kind": "the pinning of a ferroelectric domain wall by a point defect", "material": "HfO₂", "phase": "the polar orthorhombic phase (Pca2₁), with its long axis a, its polar and spacer layers of oxygen stacked along b, and its polar axis c. Its non-polar parent is taken as the cubic fluorite", "condition": "on its own relaxed lattice", "wall": "180° wall on (110), with the tetragonal pattern reversed and the polar layers in register", "domains": "B is A under the operation (a,b,−c) about a cation's site of the cubic fluorite. The tetragonal pattern is the oxygen columns' alternating shift along a.", "route": "As the wall moves, the threefold oxygens pass through the cations' plane, into the next tetrahedron along c.", "defect": "Al in place of Hf paired with a vacancy of O, with a charge of +1", "site": "at (0, 0, 0) and (0.25, −0.25, 0.25) of the non-polar parent's cell. The oxygen's site has 3 cation neighbours in A and 3 in B", "method": "Plane-wave PAW DFT at 0 K, with no applied field and no zero-point energy, in our DFT code, whose builds are named with the runs below. The main method is r²SCAN+rVV10, on whose forces the structures were relaxed. The periodic cell has 216 sites and two walls, and is 33 Å long. Its vectors are held at the clean cell's, midway through a step. The defect repeats every 8.8 Å along the wall, one to 73 Å², and every energy is for that area. A uniform background balances its charge, with no correction. Its images make a charged sheet, whose field can attract a wall that is more polarisable than a domain. One wall was put at 4 places, 3.6 Å apart. At each, the defect began on its own site, wherever the switching had carried that, and its diffusion wasn't searched. Deep in a domain the defect lies 10.0 Å or more from either wall. Each time DFT relaxed it, the learned potential PET-MAD then relaxed 11 shaken copies, and DFT tried the lowest other forms that it found, and those from the wall's other places, if any. PET-MAD also relaxed up to 26 starts each time with one nearby oxygen moved by about 1 Å. DFT tried up to three low forms from those, and any like forms from the other places, short of a hop, which lowered 1 of the 6 structures, by up to 0.11 eV. Switching carries one part of the defect along, and a wall that leaves it behind wasn't calculated. A wall's stated distance leaves out any slide or lean of under a fifth of a step. At its lowest place, the host's moves and any empty site count from a clean cell whose wall lies only about there, which can shift them by 0.1 Å or more. A climbing elastic band joins each place to the next. It began on the clean wall's path, and on another too where PET-MAD found a lower one from other orders of the moving rows. The values in r²SCAN, PBEsol, LDA and HSE06 are single points on the main method's structures, stretched to each one's own lattice, which tend to agree better than separate relaxations would. Our DFT code's energies are on a shifted 2×2×1 k-mesh, at a cutoff of 540 eV (510 in HSE06). Its search for lower electronic states was on for each of those points, which were closed shells, without spin.", "numerical_checks": "For 55 cases in AlN, GaN and ZnO, a cell of 1.5 or 2 times the area, with longer columns, changed 54 bindings by 0.012 eV on average (7% of their mean size, and 0.15 eV at most, though some under 0.04 eV rose by half or more), and one by 0.22 eV, or 46% (GaN's N vacancy with a charge of +3, which took another form in the wider cell). But the barrier through the defect, less the clean wall's, fell in 46 of the 47 that have one, on average by about 100% of its mean size, and in nine enough to change its sign. For three defects in PbTiO₃, at 2.25 times the area, those two changes were 27% and 87%. For six at HfO₂'s Pbca wall, at twice the area, they were 7% and 104%, and for a charged vacancy the second changed sign. At another of HfO₂'s (010) walls three bindings fell by 8 to 38%, most for a charged vacancy that had held the wall partway through a step. So barriers, and such bindings, hold only for the cell that is named. Other walls of fluorites, and the niobates, hadn't been compared so. In 16 cases VASP's bindings on the same structures differed by 4% on average. Three times as many shaken copies changed none of 15 defects in AlN, HfO₂ and PbTiO₃ by over 1 meV, but shakes can miss a lower form altogether. Only fluorites can have had such starts, and the method says if they did. ", "series": ["The 180° wall on (110), with the tetragonal pattern reversed and the polar layers in register, moving so that the threefold oxygens pass through the cations' plane, into the next tetrahedron along c, in HfO₂, on its own relaxed lattice, with a defect at (0, 0, 0) and (0.25, −0.25, 0.25) of the non-polar parent's cell, in a supercell of 216 sites, changing the defect", "The 180° wall on (110), with the tetragonal pattern reversed and the polar layers in register, moving so that the threefold oxygens pass through the cations' plane, into the next tetrahedron along c, with Al in place of a cation paired with a vacancy of O, with a charge of +1, at (0, 0, 0) and (0.25, −0.25, 0.25) of the non-polar parent's cell, in a supercell of 216 sites, changing the crystal"], "lab_check": "No measured wall energy, barrier or binding energy was found for HfO₂ or ZrO₂, so these values are unchecked. Of the first twelve 180° walls calculated in Hf₀.₅Zr₀.₅O₂, the main method's lowest is the one that is locally Pbca, which is the one that has been imaged (PMC8814215). That is a weak test, since earlier calculations agree. A preprint's line scans find more La at two of HfO₂'s walls than in the domains (arXiv:2603.15041), and our mark, set beforehand, was that La paired with a vacancy binds by over 0.05 eV at more than half of the walls. It does so at four of the six that were calculated, one of them by only 0.07 eV, and the other two give no binding, since the vacancy hops. That too is weak, as it tests only a sign, and our rule for telling a hop was settled after those runs.", "doubts": ["Some of these results are doubtful; see the notes after them."], "frame": "The wall lies in the xy plane, with the domain A above it and B below, and a step moves it upwards, so that B grows. From the non-polar parent, A's cations are shifted against its anions towards +x, and B's towards −x, and at a 90° wall both towards +z as well. A row is a line of atoms along x.", "meanings": "The binding energy is how far the lowest of the wall's places lies below the defect deep in the domain that it prefers. It's about zero or negative for a defect that repels the wall. It's counted from the named site, and another may be far lower even in a domain. The highest climb is the largest rise from any place to a later one as the wall passes, where steps beyond those calculated are taken to have the clean barrier.", "binding_energy_eV": {"r²SCAN+rVV10": 0.782, "r²SCAN": 0.817, "PBEsol": 0.736, "LDA": 0.711, "HSE06": 0.848}, "energy_deep_in_B_less_that_deep_in_A_eV": {"r²SCAN+rVV10": 0.0, "r²SCAN": -0.001, "PBEsol": 0.0, "LDA": 0.0, "HSE06": -0.002}, "clean_wall's_barrier_eV": {"r²SCAN+rVV10": 0.264, "r²SCAN": 0.283, "PBEsol": 0.276, "LDA": 0.271, "HSE06": 0.308}, "barrier_of_the_step_through_the_defect_upwards_and_downwards_eV": {"r²SCAN+rVV10": [0.223, 0.919], "r²SCAN": [0.166, 0.928], "PBEsol": [0.207, 0.863], "LDA": [0.274, 0.87], "HSE06": [0.152, 0.964]}, "highest_climb_to_pass_the_defect_upwards_and_downwards_eV": {"r²SCAN+rVV10": [1.047, 1.047], "r²SCAN": [1.1, 1.102], "PBEsol": [1.012, 1.012], "LDA": [0.983, 0.983], "HSE06": [1.157, 1.158]}, "agreement": "The methods agree on the sign of the defect's binding energy to the wall, and span 16% of the largest value. The methods agree on the sign of the barrier of the step through the defect, as the mean of its two directions, less the clean wall's, and span 19% of the largest value. The methods agree on the sign of the highest climb to pass the defect, in the harder direction, less the clean wall's barrier, and span 16% of the largest value.", "as_the_wall_passes": {"states": ["defect deep in A", "wall 6.3 Å below the pair's middle", "top of band 1", "wall 3.6 Å below the pair's middle", "top of band 2", "wall 0.9 Å above the pair's middle", "top of band 3", "wall 4.5 Å above the pair's middle", "defect deep in B"], "energies_eV": {"r²SCAN+rVV10": [0.0, 0.013, 0.215, -0.087, 0.136, -0.783, 0.195, -0.041, 0.0], "r²SCAN": [0.0, 0.013, 0.244, -0.056, 0.109, -0.819, 0.222, -0.041, -0.001], "PBEsol": [0.0, 0.009, 0.228, -0.08, 0.127, -0.736, 0.209, -0.051, 0.0], "LDA": [0.0, 0.008, 0.216, -0.116, 0.159, -0.711, 0.202, -0.053, 0.0], "HSE06": [0.0, 0.017, 0.282, -0.038, 0.114, -0.85, 0.273, -0.028, -0.002]}}, "in_r²SCAN+rVV10": {"clean_wall_energy_mJ_per_m2": 171, "single_domain": {"lattice_Å": {"a": 5.231, "b": 5.018, "c": 5.043}, "change_of_polarisation_as_the_wall_passes_by_Berry_phases_µC_per_cm2": 136.1}, "deep_in_A": {"Al in place of Hf": {"distances_to_the_nearest_counter_ions_Å": [1.83, 1.86, 1.9, 1.91, 2.2, 2.42, 3.01, 3.46], "Bader_charge": 2.59}, "a vacancy of O": {"distances_of_the_nearest_counter_ions_from_the_empty_site_Å": [2.24, 2.26, 2.33, 3.22]}, "from_the_first_part_to_the_second_Å": [0.77, 2.09, 0.69], "furthest_move_of_a_host_atom": "O, by 0.57 Å"}, "deep_in_B": {"Al in place of Hf": {"distances_to_the_nearest_counter_ions_Å": [1.83, 1.86, 1.9, 1.91, 2.2, 2.42, 3.01, 3.46], "Bader_charge": 2.59}, "a vacancy of O": {"distances_of_the_nearest_counter_ions_from_the_empty_site_Å": [2.24, 2.27, 2.32, 3.22]}, "from_the_first_part_to_the_second_Å": [-0.77, 2.07, 0.69], "furthest_move_of_a_host_atom": "O, by 0.58 Å"}, "at_the_lowest_of_the_wall's_places": {"Al in place of Hf": {"distances_to_the_nearest_counter_ions_Å": [1.83, 1.87, 1.93, 1.99, 2.0, 2.54, 3.02, 3.37], "Bader_charge": 2.59}, "a vacancy of O": {"distances_of_the_nearest_counter_ions_from_the_empty_site_Å": [2.19, 2.26, 2.36, 3.12]}, "from_the_first_part_to_the_second_Å": [-0.38, 2.07, 0.82], "furthest_move_of_a_host_atom": "O, by 0.56 Å"}}, "from_the_last_filled_level_to_the_first_empty_one_on_the_k-mesh_deep_in_A_deep_in_B_and_at_the_lowest_place_eV": {"about": "The charged sheet bends the bands across this cell, which can narrow these by 1 eV or more, and in a squat cell its images can widen them. So they're neither the crystal's gap nor a lone defect's level.", "r²SCAN+rVV10": [4.18, 4.18, 4.71], "HSE06": [5.25, 5.26, 5.79], "with_the_walls_and_no_defect": {"r²SCAN+rVV10": 4.99, "HSE06": 6.12}}, "structure_in_r²SCAN+rVV10": {"about": "The atoms within 3.9 Å of the first-named part of the defect at the lowest of the wall's places, in Å from it.", "atoms": ["Al 0.000 0.000 0.000", "O -0.738 0.764 -1.489", "O 1.143 -1.465 -0.198", "O -1.037 0.381 1.585", "O 1.453 1.360 -0.026", "O -1.319 -1.508 -0.074", "O 1.384 -0.067 2.133", "O 1.759 -0.114 -2.456", "Hf -0.231 -3.308 0.040", "O -0.740 -1.627 -2.853", "Hf 2.437 -1.711 1.595", "O -3.197 1.277 -0.106", "Hf -2.623 -1.707 1.582", "Hf -0.090 0.178 -3.505", "O 0.663 -2.901 1.871", "Hf 2.360 1.804 -1.926", "Hf -2.517 1.770 1.792", "Hf 2.586 1.735 1.730", "Hf 2.394 -1.952 -1.857", "Hf 0.020 0.435 3.590", "Hf -2.581 1.803 -1.953", "Hf -2.591 -1.926 -1.888"]}, "notes_on_the_results": {"doubts": ["The clean barrier in this cell is 20% above that of the same wall in its narrowest cell, for equal areas."]}, "run_times": ["r²SCAN+rVV10 relaxation of the unit cell in our DFT code, with starts or steps proposed by the learned potential PET-MAD, and its Berry phases (12 atoms): 73 s on 8 vCPUs (AMD EPYC).", "r²SCAN+rVV10 relaxations and elastic bands of a clean wall in our DFT code, with starts or steps proposed by the learned potential PET-MAD (108 atoms): 3,180 s on 8 vCPUs (AMD EPYC).", "r²SCAN+rVV10 single points in our DFT code, with a search for lower electronic states, 3 runs (108 to 216 atoms): 333 to 3,113 s each on 16 vCPUs (AMD EPYC).", "r²SCAN+rVV10 relaxations and elastic bands of the clean wall in the defect's cell, in our DFT code, with starts or steps proposed by the learned potential PET-MAD (216 atoms): 3,524 s on 32 vCPUs (AMD EPYC).", "r²SCAN+rVV10 relaxations of the defect with the wall at one place, in our DFT code, with starts or steps proposed by the learned potential PET-MAD, 6 runs (215 atoms): 424 to 1,394 s each on 16 vCPUs (AMD EPYC 9755, AMD EPYC 9R45, Intel Xeon).", "r²SCAN+rVV10 relaxations in our DFT code, where the defect's forms at the wall's places differed, from each other's, 2 runs (215 atoms): 6 to 1,986 s each on 16 vCPUs (Intel Xeon).", "a search by the learned potential PET-MAD for forms of the defect with one anion moved far, and r²SCAN+rVV10 relaxations in our DFT code of any low ones, 6 runs (215 atoms): 255 to 1,007 s each on 16 vCPUs (AMD EPYC, Intel Xeon).", "r²SCAN+rVV10 elastic bands of one step of the wall, in our DFT code, with starts or steps proposed by the learned potential PET-MAD, 3 runs (215 atoms): 2,423 to 11,273 s each on 16 vCPUs (AMD EPYC, Intel Xeon).", "r²SCAN relaxation of the unit cell in our DFT code, with starts or steps proposed by the learned potential PET-MAD, and its Berry phases (12 atoms): 61 s on 8 vCPUs (AMD EPYC).", "r²SCAN single points in our DFT code, with a search for lower electronic states, 2 runs (215 to 216 atoms): 2,566 to 9,337 s each on 16 vCPUs (Intel Xeon).", "PBEsol relaxation of the unit cell in our DFT code, with starts or steps proposed by the learned potential PET-MAD, and its Berry phases (12 atoms): 63 s on 8 vCPUs (AMD EPYC).", "PBEsol single points in our DFT code, with a search for lower electronic states, 2 runs (215 to 216 atoms): 855 to 1,466 s each on 16 vCPUs (Intel Xeon).", "LDA relaxation of the unit cell in our DFT code, with starts or steps proposed by the learned potential PET-MAD, and its Berry phases (12 atoms): 55 s on 8 vCPUs (AMD EPYC).", "LDA single points in our DFT code, with a search for lower electronic states, 2 runs (215 to 216 atoms): 466 to 554 s each on 16 vCPUs (AMD EPYC, Intel Xeon).", "HSE06 relaxation of the unit cell in our DFT code, with starts or steps proposed by the learned potential PET-MAD (12 atoms): 63 s on 8 vCPUs (AMD EPYC).", "HSE06 single points in our DFT code, with a search for lower electronic states (216 atoms): 174 s on one H100.", "HSE06 single points in our DFT code, with a search for lower electronic states (215 atoms): 15,739 s on 32 vCPUs (Intel Xeon)."]}